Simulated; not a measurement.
{"formula": "Nd3FeGaSe7", "space_group": "P6_3", "property": "Bader charges", "method": {"name": "r²SCAN, with Bader's analysis of the density", "program": "our DFT code", "known_error": "In our tests on ten compounds of lanthanides with 4f in the core, our DFT code's charge on the lanthanide was 0.03 to 0.08 e higher than VASP's, and no other element's differed by more."}, "notes": ["Sites are numbered by element in the order of the structure's list, and are given only where an element's atoms differ by 0.05 e or more.", "A Bader charge is not an oxidation state: in a salt it's usually smaller, and in an alloy it also counts how the atoms share the space.", "Our own script averages the atoms' charges, and gives any maximum of the density on a bond between two like atoms of a non-metal or metalloid to those atoms.", "The remaining notes are on the crystal's structure and ground state.", "Nd is calculated as trivalent, with its 4f electrons held in the core, so their moment and levels are left out. Its PAW file is pslibrary's, regenerated with an added f projector that was set by agreement with VASP.", "r²SCAN can choose the wrong magnetic order, or give one to a crystal that really has none."], "caution": "The crystal's structure or ground state is in some doubt; see the notes after the results.", "values": {"mean_charges_e": {"Nd": 1.9, "Fe": 0.96, "Ga": 1.09, "Se": -1.11}, "charges_of_unlike_sites_e": {"Se1": -1.08, "Se2": -1.05, "Se3": -1.17}, "mean_basin_volumes_Å3": {"Nd": 19.8, "Fe": 12.0, "Ga": 13.4, "Se": 30.7}}, "structure": {"cell": {"a": 10.313, "c": 6.507}, "sites": [["Nd", "6c", 0.158, 0.3762, 0], ["Fe", "2a", 0, 0, 0.319], ["Ga", "2b", "1/3", "2/3", 0.4186], ["Se", "2b", "1/3", "2/3", 0.7847], ["Se", "6c", 0.088, 0.5654, 0.2718], ["Se", "6c", 0.1019, 0.2365, 0.5787]], "relaxed_in": "r²SCAN", "starting_structure": "a measured one from the Crystallography Open Database"}, "ground_state": {"method": "r²SCAN", "program": "our DFT code", "energy_above_hull_meV_per_atom": 4, "magnetic_order_without_4f_moments": "antiferromagnetic", "kind_of_order_is_decided_in_this_method": false}, "notes_on_the_results": {"notes": ["The remaining notes are on the crystal's structure and ground state.", "The magnetic order is undecided, since the states that were compared may fill their orbitals differently.", "A distortion to a lower symmetry strains the crystal by up to 0.5% and shifts atoms by up to 0.04 Å, which is averaged out in the structure that is given.", "Without a U, the gap in r²SCAN of a compound with moments on an open d shell can be several times too narrow."]}, "run_times": {"this_property": ["Our DFT code, r²SCAN single point with Bader charges (48 atoms, 36 k-points, spin-polarised): 13 min on 16 vCPUs (AMD EPYC)."]}}